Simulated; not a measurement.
{"formula": "NiSiO3", "space_group": "C2/c", "property": "surface energy and band edges", "of": {"face": "(0 0 1)", "termination": "O, with 2 O at 0.22 Å beneath it as cut"}, "method": {"name": "r²SCAN+U (U = 2.4 eV on Ni) on a slab", "program": "dft"}, "notes": ["The cut breaks 9.1 Ni–O (2.02 to 2.06 Å) and 4.6 Si–O (1.65 Å) bonds per nm², for the two new faces together.", "With a U, the d or f electrons at a face may have several states, and no other was sought.", "The slab is bare and stoichiometric. A learned potential (PET-OMat) chose its cut and starting positions, from which r²SCAN+U relaxed it, with its middle held.", "The remaining notes are on the crystal's structure and ground state.", "In our tests on oxides of divalent Mn or Ni, the gap in r²SCAN with a U was mostly too narrow, by up to 1.8 eV.", "r²SCAN+U can choose the wrong magnetic order, or give one to a crystal that really has none."], "caution": "Some of these results are doubtful; see the notes after them.", "structure": {"cell": {"a": 10.001, "b": 8.779, "c": 5.296, "beta": 112.58}, "sites": [["Ni", "4e", 0, 0.0949, 0.25], ["Ni", "4e", 0, 0.7449, 0.25], ["Si", "8f", 0.2063, 0.4099, 0.2017], ["O", "8f", 0.1177, 0.0913, 0.6648], ["O", "8f", 0.123, 0.2506, 0.1537], ["O", "8f", 0.1512, 0.475, 0.8856]], "relaxed_in": "r²SCAN+U (U = 2.4 eV on Ni)", "starting_structure": "a calculated one from the Open Quantum Materials Database", "slab": {"atoms": 200, "thickness_A": 24.4, "surface_cell": {"a": 8.78, "b": 10.0, "gamma": 90.0}}}, "values": {"surface_energy_J_per_m2": null, "ionisation_energy_eV": null, "electron_affinity_eV": null}, "ground_state": {"method": "r²SCAN+U", "program": "dft", "energy_above_hull_meV_per_atom": 22, "magnetic_order": "antiferromagnetic"}, "notes_on_the_results": {"notes": ["More than 3.5 Å below the face, neighbouring atoms move 0.8 Å against each other as the slab relaxes, so it may no longer be a piece of this crystal. So its figures are unreliable, and none is given as a value."], "on_the_method": {"known_error": "None applies, since it gives no value."}}, "run_times": {"this_property": ["The learned potential PET-OMat, first guess at the structure, which DFT may not use (40 atoms): 14 s on 4 vCPUs (AMD EPYC).", "The learned potential PET-OMat, screening and relaxations of candidate slabs, 5 runs: from 8 s (at most 96 atoms) to 27 min (at most 200 atoms, 9 faces) on 16 vCPUs, summing to 43 min.", "r²SCAN+U relaxation in a fixed cell, 6 runs (spin-polarised, cell with vacuum): from 1.7 min (80 atoms, 8 k-points, 6 steps) to 8.1 min (200 atoms, 4 k-points, 13 steps) on 16 vCPUs (AMD EPYC), summing to 22 min.", "r²SCAN+U single point, 14 runs (spin-polarised): from 14 s (40 atoms, 30 k-points) to 13 min (120 atoms, 77 k-points, cell with vacuum) on 16 vCPUs (AMD EPYC), summing to 34 min.", "r²SCAN+U single point with band energies, 5 runs (spin-polarised): from 11 s (40 atoms, 16 k-points, bands at 1 k-point) to 9.2 min (200 atoms, 6 k-points, bands at 17 k-points, cell with vacuum) on 16 vCPUs (AMD EPYC), summing to 20 min.", "HSE06 single point with band energies (40 atoms, 16 k-points, bands at 4 k-points, spin-polarised): 79 s on 16 vCPUs (AMD EPYC).", "HSE06 single point, 2 runs (80 atoms, spin-polarised, cell with vacuum): 4.3 min (3 k-points) and 5.8 min (6 k-points) on 16 vCPUs (AMD EPYC).", "Together these used 35 vCPU-hours.", "These runs were for 3 cuts of its faces together."]}}